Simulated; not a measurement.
{"formula": "(NH3OH)Cl", "space_group": "P2_1/c", "property": "refractive index and optical absorption", "method": {"name": "r²SCAN+rVV10 by independent particles, moved to HSE06's gap, without excitons, local fields, phonons or spin–orbit coupling", "program": "dft", "known_error": "In our tests on three crystals of molecules or rare-gas atoms the refractive index was 6 to 9% too high, partly because their relaxed cells are denser than the measured ones."}, "notes": ["The onsets rest on HSE06's gap, which is too narrow in such crystals, and leave out excitons, which lower a real edge and so take back much of that error, or reverse it. In our two tests, that gap lay 0.3 and 0.4 eV above the measured edge of absorption.", "Coordinates of k are in the reciprocal axes of the conventional cell.", "The remaining notes are on the crystal's structure and ground state.", "In a crystal of molecules, the gap in r²SCAN+rVV10 was typically 35 to 45% narrower than by G₀W₀ in our tests."], "structure": {"cell": {"a": 6.815, "b": 5.906, "c": 7.595, "beta": 121.03}, "sites": [["N", "4e", 0.2225, 0.1646, 0.2761], ["H", "4e", 0.0774, 0.1771, 0.131], ["H", "4e", 0.2127, 0.0256, 0.3546], ["H", "4e", 0.2605, 0.0168, 0.8226], ["H", "4e", 0.3701, 0.1526, 0.2689], ["Cl", "4e", 0.261, 0.6895, 0.1076], ["O", "4e", 0.2365, 0.1456, 0.894]], "relaxed_in": "r²SCAN+rVV10", "starting_structure": "a measured one from the Crystallography Open Database"}, "values": {"refractive_index_at_long_wavelengths": 1.65, "electronic_permittivity": 2.72, "refractive_index_at_589_nm": 1.67, "refractive_index_at_589_nm_by_polarisation": {"at 20° from a": 1.64, "at 11° from c": 1.67, "along b": 1.69}, "birefringence_at_long_wavelengths": 0.048, "birefringence_at_589_nm": 0.049, "abbe_number": 56, "onset_of_direct_absorption_at_1_per_μm_eV": 7.27, "onset_above_band_gap_eV": 0.15, "onset_of_direct_absorption_at_10_per_μm_eV": 7.43, "direct_absorption_at_589_nm_per_μm": 0, "efficiency_of_an_ideal_solar_cell_0.5_μm_thick_by_direct_absorption_percent": 0.0}, "ground_state": {"method": "r²SCAN+rVV10", "program": "dft", "energy_above_hull_meV_per_atom": 230, "magnetic_order": "none"}, "notes_on_the_results": {"notes": ["Every transition is moved up by 1.00 eV, which makes the least direct gap 7.27 eV, as in HSE06. The band gap in HSE06 is 7.13 eV, and without phonons nothing is absorbed between the two.", "The transition across r²SCAN+rVV10's least direct gap, at a point near k = (0, 0.28, 0), is allowed: its Kane energy 2|p|²/m is 2.13 eV, as a mean over polarisations. That is summed over the 2 transitions within about 0.03 eV of the lowest.", "The polarisations' onsets lie close together: their spread, from where one reaches 1 per μm to where all do, is 0.06 eV.", "Up to 14 eV, the mean ε₂, smoothed by 0.1 eV, has peaks of 2.0 at 8.7 eV and 4.4 at 10.7 eV."]}, "run_times": {"this_property": ["HSE06 single point with band energies (28 atoms, 24 k-points, bands at 8 k-points): 18 s on 16 vCPUs (Intel Xeon).", "r²SCAN+rVV10 single point with independent-particle optics (28 atoms, 64 k-points, 114 bands, k·p interpolation between the k-points): 23 s on 16 vCPUs (Intel Xeon).", "r²SCAN+rVV10 single point with independent-particle optics (28 atoms, 64 k-points, 1 k-point for the optics, 49 empty bands): 8 s on 16 vCPUs (AMD EPYC).", "Together these used 13 vCPU-minutes."]}}